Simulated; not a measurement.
{"formula": "Ba3Bi0.5Sb0.5N", "space_group": "P6_3/mmc", "property": "random alloy", "of": {"alloy": "Ba3Bi1-xSbxN", "x": 0.5}, "method": {"name": "r²SCAN+rVV10 on a special quasirandom cell of 100 atoms, at 0 K and without the entropy of mixing; the gap is HSE06's without spin–orbit coupling, self-consistent on one k-point, plus what a dense mesh adds in the end members, and with degenerate band edges averaged", "program": "The DFT code, and icet 4.0 for the arrangement", "known_error": "In our tests on 56 compounds of Tl, Pb or Bi, HSE06 without spin–orbit coupling missed the measured gap by 0.5 eV on average, and was usually too wide; in 15 alloys, mostly of tetrahedral semiconductors, its bowing was 0.2 eV off on average."}, "notes": ["A point with no name holds a band edge of an end member, and in the alloy may lie on a valley's slope.", "The distances are means over each shared site's 12 nearest atoms.", "The formation energy is relative to bcc Ba, rhombohedral Bi, rhombohedral Sb and N₂ molecules.", "Coordinates of k are in the reciprocal axes of the conventional cell."], "values": {"band_gap_eV": 1.42, "band_gap_with_spin_orbit_eV": null, "gap_type": "direct", "valence_top_at": "Γ", "conduction_bottom_at": "Γ", "gaps_to_the_conduction_edge_at_other_points_eV": {"near k = (0, 0, 0.21)": 1.54}, "bowing_at_this_x_eV": 0.01, "end_members_gaps_in_this_structure_eV": {"Ba3BiN": 1.41, "Ba3SbN": 1.43}, "mixing_energy_meV_per_atom": 0.5, "interaction_parameter_eV_per_shared_site": 0.009, "formation_energy_eV_per_atom": -1.109, "density_g_per_cm3": 5.96, "volume_Å3_per_atom": 32.95, "volume_above_vegards_law_percent": -0.2, "mean_nearest_neighbour_distances_Å": {"Ba–Bi": 3.91, "Ba–Sb": 3.9}}, "structure": {"cell": {"a": 7.565, "c": 6.648}, "sites": [["Ba", "6h", 0.8404, 0.6808, 0.25], [{"Bi": 0.5, "Sb": 0.5}, "2c", "1/3", "2/3", 0.25], ["N", "2a", 0, 0, 0]], "relaxed_in": "r²SCAN+rVV10", "starting_structure": "one between the relaxed Ba3BiN and Ba3SbN, both begun in the structure of Ba3BiN, which is a calculated one from the Materials Project"}, "ground_state": {"method": "r²SCAN+rVV10", "program": "dft", "energy_above_hull_meV_per_atom": 0}, "notes_on_the_results": {"notes": ["The gap with spin–orbit coupling has no value, since the coupling may have inverted r²SCAN+rVV10's bands, whose gap is 1.06 eV without it. Taken as it stands, the coupling's change of −0.22 eV would give 1.20 eV.", "The structure is the supercell's average, in Ba3BiN's symmetry, and the atoms lie up to 0.03 Å from its sites. A learned potential took the relaxation's first steps, and DFT finished it."]}, "run_times": {"this_property": ["r²SCAN+rVV10 single point, 3 runs (10 atoms): from 4 s (3×3×3 k-mesh) to 12 s (150 k-points) on 4 vCPUs, summing to 24 s.", "r²SCAN+rVV10 relaxation (10 atoms, 36 k-points, 5 steps): 8 s on 4 vCPUs (AMD EPYC).", "r²SCAN+rVV10 single point with band energies, 2 runs (10 atoms, 36 k-points): 9 s (bands at 3 k-points) and 14 s (bands at 28 k-points) on 4 vCPUs (Intel Xeon).", "r²SCAN+rVV10+SOC single point with band energies, 2 runs (10 atoms, 3×3×3 k-mesh): 11 s (with a search for the band edges over many further k-points) and 12 s (bands at 8 k-points) on 16 vCPUs (AMD EPYC).", "The learned potential PET-MAD, first guess at the structure, which DFT may not use (10 atoms): 14 s on 4 vCPUs (AMD EPYC).", "r²SCAN+rVV10 single point, 4 runs (10 atoms): from 13 s (150 k-points) to 20 s (80 k-points) on 4 vCPUs (AMD EPYC), summing to 67 s.", "r²SCAN+rVV10 relaxation (10 atoms, 36 k-points, 5 steps): 15 s on 4 vCPUs (AMD EPYC).", "r²SCAN+rVV10 relaxation (100 atoms, 2×2×2 k-mesh, 6 steps): 5.0 min on 16 vCPUs (AMD EPYC).", "r²SCAN+rVV10 single point with band energies, 4 runs (10 atoms): from 10 s (36 k-points, bands at 3 k-points) to 18 s (36 k-points, bands at 40 k-points) on 4 vCPUs (AMD EPYC), summing to 49 s.", "r²SCAN+rVV10 single point with band energies (100 atoms, 1 k-point, bands at 2 k-points): 47 s on 16 vCPUs (AMD EPYC).", "The learned potential PET-MAD, relaxations of the shaken end members, with the choice of their supercell (100 atoms): 2.8 min on 4 vCPUs (AMD EPYC).", "HSE06 single point with band energies, 4 runs (10 atoms, bands at 4 k-points): from 22 s (4×4×4 k-mesh) to 44 s (10 k-points) on 16 vCPUs, summing to 2.2 min.", "icet and the learned potential PET-MAD, search for a special quasirandom structure, and its relaxation to start DFT from (100 atoms): 2.0 min on 4 vCPUs (AMD EPYC).", "r²SCAN+rVV10+SOC single point with band energies, 2 runs (10 atoms, 10 k-points, bands at 4 k-points): 21 to 25 s each on 4 vCPUs (AMD EPYC).", "r²SCAN+rVV10+SOC single point with band energies (100 atoms, 1 k-point, bands at 1 k-point): 2.7 min on 16 vCPUs (AMD EPYC).", "HSE06 single point with unfolded bands (100 atoms, 1 k-point, bands at 2 k-points): 54 min on 32 vCPUs (AMD EPYC).", "Together these used 32 vCPU-hours.", "Of these, the runs added for a random alloy's supercell (methods run: r²SCAN+rVV10, a learned potential, HSE06, r²SCAN+rVV10+SOC) used 32 vCPU-hours.", "A calculation may also rest on runs that weren't added for it.", "Its runs, timed or not, include those on its pure end members."]}}